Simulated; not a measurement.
{"material": "amorphous Hf₀.₆Ga₀.₄O₁.₁N₀.₄₇ on 4H-SiC", "family": "amorphous insulators on GaN and silicon carbide", "design": {"channel": "4H-SiC", "host": "Hf", "guest": "Ga", "share": 0.4, "nitrogen": 0.3}, "what": "band alignment of amorphous Hf₀.₆Ga₀.₄O₁.₁N₀.₄₇ on 4H-SiC(0001)", "method": "The line-up is the mean of 10 stacks in r²SCAN, and the insulator's edges are the median of 6 vibrating cells in dielectric-dependent PBE0. All were quenched with the learned potential PET-MAD. The channel's edges are HSE06's, with spin–orbit coupling. The code is our DFT code, but for the channel's lattice and spin–orbit shift and the permittivity, which are VASP's. The interfaces are abrupt, with no interlayer. A stack has a gap if r²SCAN gives it over 0.3 eV at its one k-point. The others are averaged in, and the barriers are unsound if they are the majority. The optical permittivity is from r²SCAN in VASP.", "check_against_measurements": {"summary": "Barriers for holes were compared with 18 photoemission values from three groups, mostly of simple oxides on GaN. A change of insulator within one group's values was 0.63 eV off, against 1.03 eV for predicting no change, but among the metal oxides alone it was hardly better than predicting no change. Barriers for electrons failed the same check (1.6 eV off, no better than no change), and oxynitrides, the interface's own dipole and the other properties are unchecked.", "properties": {"barrier for holes": {"bar": "missed, with an error in a change of 0.63 eV, where 0.5 was allowed and predicting no change gives 1.03", "least_change_taken_as_resolved": "0.65 eV"}}, "failed": {"barrier for electrons": "an error in a change of 1.63 eV, against a bar of 0.50 and 1.60 for predicting no change"}}, "known_limit": "Against 12 measured cases on GaN and SiC, ten of this method's conduction edges were within about 0.8 eV, as often high as low. MgO's was about 3 eV too low, and that of an oxide of Al and Ti 1.5 eV too high. So a change in the barrier for electrons between insulators was no better than predicting none.", "caveats": ["By our own rule, a cell is partly crystallised if its cations' strongest Bragg peak is over half a perfect crystal's. Glassy ones have 0.15 to 0.4 of it, and some lie between.", "The hybrid's gaps of these glasses can miss those of real films by about 2 eV either way. Silica's is 9.9 eV against a measured 8.9 (Afanas'ev and Stesmans, 2000), and MgO's barriers on GaN are 2.3 eV for holes and 0.1 for electrons, against a measured 1.2 and 2.8 (Supardan and colleagues, 2019)."], "against_photoemission": "This very pair wasn't compared. In the check's HfO₂ on 4H-SiC, the insulator's conduction edge over the channel's valence edge is 0.23 eV above one group's measured value, and the barrier for holes is 0.57 eV above one group's measured value. Nitrogen moves the valence edge, and this design may miss by another amount.", "percent_of_stacks_with_a_gap": 100.0, "channel_gap_ev": 3.137, "values": {"electron_barrier_ev": 0.187, "hole_barrier_ev": 0.991, "insulator_gap_ev": 4.315, "density_g_cm3": 7.846, "optical_permittivity": 4.55}, "standard_errors_of_sampling": {"electron_barrier_ev": 0.076, "hole_barrier_ev": 0.079, "insulator_gap_ev": 0.065, "density_g_cm3": 0.057, "optical_permittivity": 0.026}, "partly_crystallised_but_counted_with_the_rest": {"stacks": "2 of 10", "cells_of_the_glass": "0 of 6"}, "definitions": "The barrier for holes is the channel's valence edge less the insulator's, and that for electrons is the insulator's conduction edge less the channel's. By our own rule, the glass's valence edge passes over one filled level for every 20 anions, which in oxides usually puts it 0.2 to 0.7 eV under the highest, and with nitrogen can put it further. Its conduction edge passes over up to as many empty levels that are spread over fewer than ten atoms.", "run_times": ["r²SCAN and HSE06 on the channel's crystal in our DFT code (8 atoms): 8 s on 16 vCPUs (Intel Xeon).", "melt, quench and vibrations of the glass with PET-MAD, 6 runs (110 atoms): 937 to 1,235 s each on 4 vCPUs (Intel Xeon).", "r²SCAN relaxation of the glass in our DFT code, 6 runs (110 atoms): 159 to 661 s each on 16 vCPUs (AMD EPYC, Intel Xeon).", "levels of the glass in our DFT code, once with HSE06 and twice with dielectric-dependent PBE0, 6 runs (110 atoms): 504 to 989 s each on 16 vCPUs (AMD EPYC, Intel Xeon).", "melt and quench of the insulator on the channel with PET-MAD, 10 runs (281 atoms): 1,004 to 1,650 s each on 16 vCPUs (AMD EPYC).", "r²SCAN relaxation of the stack in our DFT code, 10 runs (377 atoms): 273 to 536 s each on 16 vCPUs (AMD EPYC, Intel Xeon)."]}